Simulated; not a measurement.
{"formula": "Ba2SnS4", "space_group": "P2_1/c", "property": "lattice thermal conductivity", "of": {"temperature_K": 600}, "method": {"name": "the phonons' Boltzmann equation with three-phonon, four-phonon and isotope scattering, and wave-like tunnelling between branches, on forces from r²SCAN+rVV10", "program": "The DFT code, phono3py 4.13 and FourPhonon 1.3, with our own scripts for the force constants", "known_error": "In our tests near 300 K, some in PBEsol, crystals that were too anharmonic for this method or had imaginary modes came out at 0.3 to 4 times the measured value."}, "notes": ["The crystal is taken as perfectly ordered, and any mixing of its elements on one kind of site, as in a solid solution, would usually lower the conductivity, and greatly if their masses differ widely.", "An element's sites are numbered in the order in which the structure lists them.", "Wavevectors q are in the reciprocal axes of the conventional cell.", "The values leave out spin–orbit coupling.", "The remaining notes are on the crystal's structure and ground state.", "The gap in r²SCAN+rVV10 is typically 20 to 30% too narrow, by our tests."], "caution": "Some of these results are doubtful; see the notes after them.", "values": {"conductivity_W_per_m_K": null}, "structure": {"cell": {"a": 8.543, "b": 8.488, "c": 11.998, "beta": 112.59}, "sites": [["Ba", "4e", 0.0434, 0.2018, 0.3519], ["Ba", "4e", 0.4289, 0.1264, 0.1653], ["Sn", "4e", 0.2991, 0.6871, 0.9901], ["S", "4e", 0.0885, 0.6142, 0.4422], ["S", "4e", 0.2425, 0.0167, 0.6089], ["S", "4e", 0.2711, 0.5979, 0.7944], ["S", "4e", 0.4291, 0.1931, 0.9026]], "relaxed_in": "r²SCAN+rVV10", "starting_structure": "a calculated one from the Materials Project"}, "ground_state": {"method": "r²SCAN+rVV10", "program": "dft", "energy_above_hull_meV_per_atom": 0, "magnetic_order": "none"}, "notes_on_the_results": {"notes": ["The conductivity isn't settled, since at 600 K the calculated widths of its phonons are on average 10.9% of their frequencies, and we trust this perturbation theory only up to 8%. The fitted force constants give no imaginary phonon.", "The solution itself came to 0.39 W/(m K), as a mean over directions. That and the figures below may be far off, and count as no values. In our tests, crystals that were too anharmonic mostly came out at 0.4 to 0.9 times their measured conductivities, but CuI at 4 times. The force constants were fitted to the forces in 70 randomly displaced supercells, with Born charges found by perturbation theory with r²SCAN.", "By direction, the solution came to 0.39 W/(m K) along a, 0.37 along b and 0.42 along c.", "The heat capacity is 1.42 MJ/(m³ K). In displacements as large as classical thermal motion's, the cubic forces are 27% of the harmonic ones. The strongest bonds set that figure, which says little of a loosely held atom. Over all the modes, most of which carry little heat, the phonons' widths are on average 10.9% of their frequencies. Four-phonon collisions make 25% of the scattering of those that carry the heat.", "Half of the heat is carried by phonons below 27 cm⁻¹, and nine tenths below 113, in a spectrum that reaches 385 and whose widest gap runs from 236 to 329. Half is carried by free paths of over 4.0 nm, in modes that hold 0.58% of the heat capacity. Half is carried by phonons that are faster than 1.7 km/s, and half by those that live longer than 2.0 ps. These medians follow whichever modes still carry the heat, so more scattering can raise them.", "By frequency, in steps of 25 cm⁻¹ from zero, the shares of the heat are 43, 32, 9, 5, 2, 1, 1, 2 and 2%, with 4% above 225. By branch, counted from the lowest at each wavevector, the first 6 carry 23, 24, 17, 4, 3 and 2%, and the other 78 together 27%.", "These are the 8 modes with the largest shares of the heat on this mesh of 175 wavevectors, each with its number of equivalent wavevectors, its frequency, speed and lifetime, and their joint share: branch 3 at q = (0, 0, 1/5), ×2, 24 cm⁻¹, 3.9 km/s, 5.3 ps, 4.8%; branch 2 at q = (0, 1/7, 1/5), ×4, 16 cm⁻¹, 2.1 km/s, 6.1 ps, 2.9%; branch 1 at q = (0, 1/7, 0), ×2, 12 cm⁻¹, 2.0 km/s, 11 ps, 2.6%; branch 3 at q = (0, 1/7, 1/5), ×4, 30 cm⁻¹, 3.2 km/s, 2.4 ps, 2.6%; branch 2 at q = (0, 1/7, 0), ×2, 14 cm⁻¹, 2.4 km/s, 8.1 ps, 2.5%; branch 3 at q = (1/5, 0, 0), ×2, 26 cm⁻¹, 2.9 km/s, 3.8 ps, 2.5%; branch 1 at q = (1/5, 0, −1/5), ×2, 13 cm⁻¹, 1.7 km/s, 9.8 ps, 2.4%; branch 2 at q = (0, 0, 1/5), ×2, 13 cm⁻¹, 2.0 km/s, 9.7 ps, 2.4%. The modes nearest Γ also stand for the longer waves that the mesh misses, so their shares, and those of the lowest frequencies, depend on the mesh. The four-phonon rates are sampled at random, so the lifetime and share of a mode that is scattered mostly that way can be far off.", "It would be 15% higher without four-phonon scattering, the same with one isotope of each element, and the same by relaxation times. Tunnelling between modes gives 60% of it, or 0.23 W/(m K), which is left out of the shares of the heat above. Our own correction for the longest sound waves, which phono3py's mesh samples poorly, gives 7% of the conductivity. In grains of 100 nm, whose walls scatter every phonon, it is 0.38 W/(m K), or 97% as much. Of the heat in those grains, tunnelling aside, half is carried below 29 cm⁻¹ and nine tenths below 122, and the lowest three branches carry 61%. With the bulk crystal's tunnelling, the conductivity within such a grain is 0.38 W/(m K) along a, 0.36 along b and 0.40 along c. Tunnelling isn't calculated again for the mean values without four-phonon scattering, with one isotope of each element and in grains, but is held at 0.23 W/(m K).", "By the fitted force constants, the lowest optical mode at Γ is 32 cm⁻¹, with 78% of its kinetic energy on Ba (54% on Ba1 and 24% on Ba2) and 15% on S; and the lowest mode of the waves that double the cell, at q = (1/2, 1/2, 1/2), is 21 cm⁻¹, with 51% of its kinetic energy on Ba (27% on Ba1 and 24% on Ba2), 29% on S (17% on S1) and 19% on Sn. Under 40 cm⁻¹ the fit can be off by tens of cm⁻¹, and can hide a weak instability.", "At 600 K its phonons are strongly damped. Heat then also shifts their frequencies, which is left out, and can change the value by a third or more.", "A separate calculation of its harmonic spectrum, by frozen waves, found no imaginary mode at its own wavevectors."]}, "run_times": {"this_property": ["Drawing of randomly displaced supercells: 2 s on 4 vCPUs (AMD EPYC).", "r²SCAN+rVV10 single point, 74 runs: from 13 s (84 atoms, 2 k-points) to 1.8 min (140 atoms, 2×2×2 k-mesh) on 16 vCPUs (AMD EPYC), summing to 44 min.", "r²SCAN DFPT permittivity and Born charges with their ground state (28 atoms, 24 k-points, further k-points of its own for the field's response): 51 s on 16 vCPUs (AMD EPYC).", "phono3py and FourPhonon, phonon Boltzmann transport with three-phonon scattering and randomly sampled four-phonon processes, after a fit of force constants to given forces (28 atoms, 175 three-phonon q-points): 6.2 min on 16 vCPUs (Intel Xeon).", "Together these used 14 vCPU-hours."]}}